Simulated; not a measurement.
{"series": "Kinks every 4 periods in the step along [011] between the (100) terraces of fcc crystals", "what_changes": "the crystal", "about": "These values are gathered from the members' own records, and the series may have further members that aren't given here. A pair of members is compared in the methods that have both. The methods disagree on it if two put it in opposite orders, each by more than any stated margin, and it's otherwise too close to tell if one is within that margin. Signs are counted likewise. A percentage is null where the mean size is within the margin. Agreement between methods doesn't show that they're right.", "quantities": [{"quantity": "the kink's energy, in meV", "methods_and_checks": [{"for": ["Ag", "Cu", "Ir", "Rh"], "about": "Single points in VASP on PBEsol's structures, each stretched to the method's own bulk lattice, at 0 K and with no reconstruction. The slabs are about 12.5 Å thick, with 0.3 eV of smearing. The method missed our check against ten measured kink energies: r²SCAN+rVV10 was within about 35% on Cu, Ag and Ni, up to 53% high on Pt, and far off on Pb. It was far off on TiN too, in a comparison that isn't like for like."}, {"for": ["Al"], "about": "Single points in VASP on PBEsol's structures, each stretched to the method's own bulk lattice, at 0 K and with no reconstruction. The slabs are about 24 Å thick, with 0.6 eV of smearing. The k-mesh is about 1.4 times as dense each way as our usual one. The method missed our check against ten measured kink energies: r²SCAN+rVV10 was within about 35% on Cu, Ag and Ni, up to 53% high on Pt, and far off on Pb. It was far off on TiN too, in a comparison that isn't like for like."}], "members": [{"member": "Ag", "note": "A numerical check moves PBEsol's 109 meV by 21 meV, so the values may be off by about as much.", "r²SCAN+rVV10": 108.0, "PBEsol": 109.0, "RPBE": 95.0, "LDA": 112.0}, {"member": "Al", "r²SCAN+rVV10": 105.0, "PBEsol": 106.0, "RPBE": 85.0, "LDA": 102.0}, {"member": "Cu", "r²SCAN+rVV10": 146.0, "PBEsol": 143.0, "RPBE": 110.0, "LDA": 159.0}, {"member": "Ir", "r²SCAN+rVV10": 280.0, "PBEsol": 302.0, "RPBE": 239.0, "LDA": 322.0}, {"member": "Rh", "note": "A numerical check moves PBEsol's 232 meV by 43 meV, so the values may be off by about as much.", "r²SCAN+rVV10": 217.0, "PBEsol": 232.0, "RPBE": 178.0, "LDA": 247.0}], "agreement": {"margin": 15.0, "all methods": {"on_each_member's_sign": {"agree": 5, "disagree": 0}, "on_each_pair's_order": {"agree": 8, "disagree": 0, "too_close_to_tell": 2}}, "PBEsol against r²SCAN+rVV10": {"on_each_member's_sign": {"agree": 5, "disagree": 0}, "on_each_pair's_order": {"agree": 9, "disagree": 0, "too_close_to_tell": 1}, "mean_difference": 7.2, "mean_absolute_difference_as_percent_of_the_mean_size": 4.9, "mean_absolute_difference_in_changes_between_members_as_percent_of_their_mean_size": 13.9}, "RPBE against r²SCAN+rVV10": {"on_each_member's_sign": {"agree": 5, "disagree": 0}, "on_each_pair's_order": {"agree": 8, "disagree": 0, "too_close_to_tell": 2}, "mean_difference": -29.8, "mean_absolute_difference_as_percent_of_the_mean_size": 17.4, "mean_absolute_difference_in_changes_between_members_as_percent_of_their_mean_size": 16.3}, "LDA against r²SCAN+rVV10": {"on_each_member's_sign": {"agree": 5, "disagree": 0}, "on_each_pair's_order": {"agree": 9, "disagree": 0, "too_close_to_tell": 1}, "mean_difference": 17.2, "mean_absolute_difference_as_percent_of_the_mean_size": 10.7, "mean_absolute_difference_in_changes_between_members_as_percent_of_their_mean_size": 25.3}}}]}